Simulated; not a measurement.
{"formula": "SrAlO(BO3)", "space_group": "Pccn", "property": "refractive index and optical absorption", "method": {"name": "r²SCAN by independent particles, moved to HSE06's gap, without excitons, local fields, phonons or spin–orbit coupling", "program": "dft", "known_error": "In our tests on 54 crystals with direct gaps over 1.2 eV, it missed the refractive index measured below the gap by 3% on average, while Abbe numbers were about a quarter too high, and absorption near the edge was often only half the measured."}, "notes": ["The onsets share the error of HSE06's gap. In our tests on 19 crystals other than halides to which it gave over 6 eV, HSE06 missed the measured gap, mostly an edge of absorption, by 0.65 eV on average, and was usually too narrow.", "The remaining notes are on the crystal's structure and ground state.", "A crystal with this formula and space group has been made, but this one began from another, predicted structure, and needn't have the same arrangement of atoms.", "The gap in r²SCAN is typically 20 to 30% too narrow, by our tests."], "values": {"refractive_index_at_long_wavelengths": 1.58, "electronic_permittivity": 2.51, "refractive_index_at_589_nm": 1.6, "refractive_index_at_589_nm_by_polarisation": {"along a": 1.6, "along b": 1.57, "along c": 1.61}, "birefringence_at_long_wavelengths": 0.04, "birefringence_at_589_nm": 0.041, "abbe_number": 69, "onset_of_direct_absorption_at_1_per_μm_eV": 7.07, "onset_above_band_gap_eV": 0.59, "onset_of_direct_absorption_at_10_per_μm_eV": 8.23, "direct_absorption_at_589_nm_per_μm": 0, "efficiency_of_an_ideal_solar_cell_0.5_μm_thick_by_direct_absorption_percent": 0.0}, "structure": {"cell": {"a": 8.871, "b": 15.18, "c": 5.716}, "sites": [["Sr", "8e", 0.1148, 0.1483, 0.1064], ["Al", "8e", 0.2411, 0.551, 0.1368], ["B", "8e", 0.0223, 0.6419, 0.8777], ["O", "8e", 0.0787, 0.6154, 0.0925], ["O", "8e", 0.1003, 0.6207, 0.6754], ["O", "8e", 0.1096, 0.1875, 0.635], ["O", "8e", 0.2274, 0.0137, 0.8883]], "relaxed_in": "r²SCAN", "starting_structure": "a calculated one from the Open Quantum Materials Database"}, "ground_state": {"method": "r²SCAN", "program": "dft", "energy_above_hull_meV_per_atom": 1, "magnetic_order": "none"}, "notes_on_the_results": {"notes": ["Every transition is moved up by 1.12 eV, which makes the least direct gap 6.49 eV, as in HSE06. That is also its band gap.", "The transition across r²SCAN's least direct gap, at Γ, is weak: its Kane energy 2|p|²/m is 0.23 eV, as a mean over polarisations (0.00 along a, 0.00 along b and 0.69 along c). That is summed over the 2 transitions within about 0.03 eV of the lowest. The first transition at that point whose mean Kane energy is 1 eV or more lies 0.93 eV higher.", "Direct absorption that is under 1 per μm, but can still matter in a thick piece, begins at the least direct gap of 6.49 eV.", "Some polarisation reaches 1 per μm at 7.00 eV, and at 7.33 eV all of them do, a spread of 0.34 eV. By axis, it is first reached at 7.00 eV along a, 7.19 eV along b and 7.33 eV along c.", "Up to 13 eV, the mean ε₂, smoothed by 0.1 eV, has a peak of 3.4 at 10.3 eV."]}, "run_times": {"this_property": ["HSE06 single point with band energies (56 atoms, 8 k-points, bands at 4 k-points): 18 s on 32 vCPUs (AMD EPYC).", "r²SCAN single point with independent-particle optics (56 atoms, 24 k-points, 12-point k-mesh for the optics, 365 bands, k·p interpolation between the k-points): 1.8 min on 16 vCPUs (AMD EPYC).", "r²SCAN single point with independent-particle optics (56 atoms, 24 k-points, 1 k-point for the optics, 144 empty bands): 31 s on 16 vCPUs (AMD EPYC).", "Together these used 46 vCPU-minutes."]}}